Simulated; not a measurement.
{"formula": "NaCd4As3", "space_group": "R-3m", "property": "Bader charges", "method": {"name": "r²SCAN, with Bader's analysis of the density", "program": "our DFT code", "known_error": "In our tests on over 100 crystals, our DFT code's and VASP's mean charges of an element differed by 0.01 e in the median, and by about 0.3 e at most, in perchlorates, where our DFT code's match a calculation with all the electrons."}, "notes": ["Sites are numbered by element in the order of the structure's list, and are given only where an element's atoms differ by 0.05 e or more.", "A Bader charge is not an oxidation state: in a salt it's usually smaller, and in an alloy it also counts how the atoms share the space.", "Our own script averages the atoms' charges, and gives any maximum of the density on a bond between two like atoms of a non-metal or metalloid to those atoms.", "Electrons between the atoms, as in an electride, count as an atom's unless the density has a maximum there."], "caution": "The crystal's structure or ground state is in some doubt; see the notes after the results.", "structure": {"cell": {"a": 4.474, "c": 34.004}, "sites": [["Na", "3a", 0, 0, 0], ["Cd", "6c", 0, 0, 0.2009], ["Cd", "6c", 0, 0, 0.4043], ["As", "3b", 0, 0, 0.5], ["As", "6c", 0, 0, 0.2795]], "relaxed_in": "r²SCAN", "starting_structure": "a measured one from the Crystallography Open Database"}, "values": {"mean_charges_e": {"Na": 0.85, "Cd": 0.52, "As": -0.98}, "charges_of_unlike_sites_e": {"Cd1": 0.55, "Cd2": 0.49}, "mean_basin_volumes_Å3": {"Na": 10.0, "Cd": 22.7, "As": 31.9}}, "ground_state": {"method": "r²SCAN", "program": "our DFT code", "energy_above_hull_meV_per_atom": 0, "magnetic_order": "none"}, "notes_on_the_results": {"notes": ["The remaining notes are on the crystal's structure and ground state.", "The ground state's bands, in r²SCAN, touch or overlap only slightly, and that functional can close a real gap."]}, "run_times": {"this_property": ["Our DFT code, r²SCAN single point with Bader charges (8 atoms, 578 k-points): 25 s on 4 vCPUs (AMD EPYC)."]}}